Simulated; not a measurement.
{"film": "amorphous In–Ga–Zn oxide (In:Ga:Zn = 1:3:2)", "defect": "one added H", "method": "Plane-wave PAW DFT in VASP 6.6.1, with the potentials In_d, Ga_d_GW, Zn, O and H, at 450 eV, in a periodic amorphous cell of about 72 metal atoms, made self-consistent at the one k-point (¼, ¼, ¼). Each run begins with a rough one in PBEsol, which in a charged cell gives a BRMIX warning, as it starts from neutral atoms. Every run is a single point at a structure that r²SCAN relaxed in our DFT code, in a cell that a learned potential had quenched. A defect's structure is a minimum from a search about one site. It needn't be the lowest there, nor its charge the stable one. The cell has one defect for about 100 O, and a uniform background cancels any charge. Its O are matched to the perfect film's by the least movement, which also names any vacant site, and a distance from the defect is from the nearest of that site and its H. r²SCAN and LAK are meta-GGAs, and HSE06 is a screened hybrid. A shift is a core electron's binding energy, as XPS sees it, less its element's mean in the perfect cell. An initial-state shift has no hole, and is that of the depth of r²SCAN's 1s level, for the metals too. A shift with the hole comes from the cost in total energy of taking an electron from one atom's O 1s, In 3d, Ga 2p or Zn 2p shell and out of the cell, while the valence electrons relax, without spin, and the atoms and the other core electrons are held. That cost less the 1s level's depth is set against its mean over eight O, or two atoms of that metal, drawn at random from the perfect cell, and the difference is added to the initial-state shift. A defect's cell is aligned with the perfect one on the levels of the half of the atoms that lie furthest from the defect. The atoms described are any hydroxyl's O, the nearest metal to any H on metal and, where electrons are trapped, the nearby metal or pair of metals whose spheres gain most s electrons in r²SCAN. Beside an H, those must also match the metals that hold the electrons in our DFT code. If that leaves no O or no metal, the most changed one is added, which is that within 4 Å whose 1s level the defect moves most, up or down. In, Ga and Zn count as bonded to O within 2.65, 2.35 and 2.5 Å, and to H within 2.45, 2.2 and 2.25, and H to O within 1.3.", "film's_making": "The film is modelled by 8 cubic, periodic and stoichiometric cells of 168 atoms, with no surface and no hydrogen of their own. A learned potential cooled each from a melt, at 10 K/ps from 1,900 to 700 K, at no pressure. r²SCAN relaxed the cells to zero pressure, though a cube keeps a shear stress of about 1 GPa, and aged them: it put a vacancy (neutral, and +2) or a proton at each O, or a hydride beside each metal atom, relaxed, undid that and relaxed again, and kept any form that was over 0.04 eV lower with no O–O or metal–metal bond. A wider search can still find lower ones. A sputtered or ALD film isn't made so, and its structure may differ.", "known_errors": "An initial-state shift can have the wrong sign beside a defect: in our first 450 or so defects, r²SCAN's hole added 0.4 to 1.0 eV at a hydroxyl, and took 0.3 to 1.0 eV from a metal with trapped electrons, 0.2 ± 0.1 from a hydride's metal and 0.1 ± 0.2 from an O beside a vacancy. Beside a charged defect that was alone, with no free carriers, the shifts would be roughly 0.2 eV higher for each positive charge and lower for each negative one, which can be 100% of them, and that isn't added. The few drawn atoms leave the zero of the shifts with a hole unsure by about 0.04 eV, or 8% of a shift of 0.5 eV. In five defects' cells, a cutoff of 600 eV or four k-points moved r²SCAN's shifts by at most 0.01 eV, or 2% of their mean size. Between gases, such shifts were within about 5% of those of PySCF with all electrons, though each metal had only two or three gases. No larger cell was tried, and no second code has repeated a film.", "lab_check": "Against hydroxyls' measured O 1s shifts in eight crystalline hydroxides and oxyhydroxides, r²SCAN's were 14% (0.16 eV) off on average, mostly too small, which passes our bar of 25%. LAK's and HSE06's were 12% off. In amorphous InGaZnO₄, ZnGa₂O₄ and ZnAl₂O₄, seven separations of O 1s from a metal's line, less the same in that metal's own oxide, were 92% (0.23 eV) off in r²SCAN, which misses that bar, though the sources themselves scatter by 0.1 to 0.3 eV. The shifts of metal–metal bonds in GaSe and InSe had the right sign and were 33% too small, but are too few for a test. No shift at a vacancy or a hydride was checked.", "series": "XPS shifts: added H atoms in amorphous In–Ga–Zn oxide (In:Ga:Zn = 1:3:2)", "cell": {"name": "cell 2, site 112", "atoms_with_no_defect": "In12 Ga36 Zn24 O96", "side_Å": 12.81, "film's_density_g/cm³": 5.48}, "charge": "−1", "hydrogen_is": "a hydroxyl", "atoms_within_4_Å_of_the_defect_or_described_below,_by_their_numbers_in_this_cell,_xyz_in_Å": "H 168: 0.00 0.00 0.00; O 138: 0.02 -0.41 0.93; O 108: 0.61 0.68 -1.16; Zn 57: 1.41 0.89 1.48; Ga 46: 1.50 -0.70 -1.92; Ga 23: 0.16 -2.49 0.92; O 95: -1.14 -2.44 -0.52; In 3: -1.96 -0.50 1.91; O 116: 2.06 -1.94 -0.64; Ga 16: 0.40 2.28 -1.91; Zn 48: -2.52 -1.46 -1.31; O 129: -3.29 -0.29 0.28; O 112: 0.18 -1.07 -3.22; O 88: 2.15 2.52 0.82; O 84: -2.53 0.27 -2.32; In 0: -0.94 3.02 1.44; O 134: -1.00 -2.29 2.43; O 79: -0.49 3.51 -0.95; O 122: 1.62 -2.55 2.12; O 119: 3.38 -0.09 1.56; O 103: 1.56 0.59 3.41; Ga 35: -3.61 1.02 -1.01; O 121: -1.48 0.59 3.60; Ga 14: 3.59 -1.59 0.41", "about_this_form": ["In r²SCAN this form's highest filled level lies over the conduction edge or within 0.3 eV of it, so in a larger cell the band may take its electrons.", "Its H is bonded as at charge +1, and metals nearby trap the two further electrons. Except in Ga-rich films with no In, such forms nearly always lie over their site's form at +1 in HSE06, even with the Fermi level at the conduction edge.", "The film doesn't go back once this defect is undone, so its changes include a lasting rearrangement."], "atoms": [{"line": "O 1s of atom 138", "is": "a hydroxyl's O", "neighbours_(and_how_many_O_each_metal_has)": "Zn at 1.98 Å (4 O), Ga at 2.08 Å (5 O), In at 2.21 Å (5 O); H at 1.016 Å", "from_the_defect_Å": 1.02, "in_the_perfect_film": "Zn at 1.99 Å (4 O), In at 2.00 Å (5 O), In at 2.09 Å (5 O)", "moved_from_there_Å": 2.01, "initial-state_shift_in_r²SCAN_eV": 0.21, "of_which_the_change_from_the_perfect_film_eV": 0.95, "shift_with_the_hole_eV": {"r²SCAN": 0.45, "LAK": 0.5, "HSE06": 0.4}}, {"line": "In 3d of atom 0", "is": "a metal with a share of the trapped electrons", "neighbours": "O at 2.28, 2.31, 2.48 and 2.55 Å; nearest metal Zn at 3.18 Å", "from_the_defect_Å": 3.47, "in_the_perfect_film": "O at 2.00, 2.12, 2.16, 2.23 and 2.24 Å; nearest metal Ga at 3.07 Å", "moved_from_there_Å": 0.41, "s_electrons_gained_in_r²SCAN": 0.35, "initial-state_shift_in_r²SCAN_eV": -0.18, "of_which_the_change_from_the_perfect_film_eV": -0.37, "shift_with_the_hole_eV": {"r²SCAN": -0.87, "LAK": -0.81, "HSE06": -0.94}}], "other_atoms_within_4_Å": {"columns": "the atom (and its neighbours), its distance from the defect in Å, its initial-state shift in r²SCAN, and the change in that from the perfect film, in eV", "rows": ["O 108 (Ga2, was Ga2Zn) 1.47 -0.49 -0.34", "Zn 57 (4 O) 2.23 0.06 0.33", "Ga 46 (4 O) 2.54 -0.23 -0.07", "Ga 23 (5 O) 2.65 -0.35 -0.27", "O 95 (InGaZn) 2.75 -0.40 -0.12", "In 3 (5 O) 2.78 -0.11 0.33", "O 116 (Ga2Zn, was Ga3Zn) 2.90 0.51 -0.33", "Ga 16 (4 O) 3.01 -0.24 -0.38", "Zn 48 (4 O) 3.19 -0.12 0.07", "O 129 (In2GaZn) 3.31 -0.02 0.09", "O 112 (Ga3) 3.39 0.42 -0.09", "O 88 (Ga2Zn) 3.41 -0.26 0.19", "O 84 (Ga2Zn) 3.44 -0.06 0.08", "O 134 (In2Ga) 3.48 -0.99 -0.46", "O 79 (InGa2) 3.67 -0.26 -0.50", "O 122 (InGaZn) 3.69 -0.72 -0.08", "O 119 (Ga3Zn, was Ga3) 3.72 0.71 0.17", "O 103 (Ga2Zn) 3.79 -0.15 0.06", "Ga 35 (4 O) 3.88 -0.17 0.08", "O 121 (InGaZn) 3.94 -0.65 0.19", "Ga 14 (4 O) 3.94 0.19 -0.02"]}, "initial-state_shifts_in_r²SCAN_of_the_cell's_95_O_other_than_a_hydroxyl's": {"mean_change_from_the_perfect_film_of_the_13_within_4_Å_eV": -0.09, "greatest_eV": {"here": 1.13, "at_the_same_sites_in_the_perfect_film": 1.16}, "number_over_+0.8_eV": {"here": 1, "at_the_same_sites_in_the_perfect_film": 2}}, "rough_addition_to_the_shifts_beside_the_defect_if_it_were_alone,_with_no_background_or_free_carriers,_as_a_point_charge_in_the_film's_calculated_static_permittivity_eV": -0.23, "mean_seconds_for_one_hole_on_16_vCPUs,_with_the_last_two_starting_from_r²SCAN's_orbitals": {"the start in PBEsol": 230, "r²SCAN": 402, "LAK": 488, "HSE06": 2509}, "run_times": ["r²SCAN ground state, with core levels and field gradients, in VASP, 2 runs (168 to 169 atoms): 660 to 726 s each on 16 vCPUs (AMD EPYC).", "single points with a core hole in r²SCAN, then LAK, then HSE06, in VASP, 2 runs (169 atoms): 2,786 to 4,475 s each on 16 vCPUs (AMD EPYC).", "LAK ground state, with core levels and field gradients, in VASP (169 atoms): 1,068 s on 16 vCPUs (AMD EPYC).", "HSE06 ground state, with core levels and field gradients, in VASP (169 atoms): 3,990 s on 16 vCPUs (AMD EPYC)."]}